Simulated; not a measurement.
{"formula": "C6H4O2N2", "space_group": "P-1", "property": "electric field gradients and quadrupole couplings", "method": {"name": "r²SCAN+rVV10", "program": "dft", "known_error": "In our tests on 74 crystals, 83 quadrupole couplings of various elements lay typically 10% from the measured ones, and within 25% four times in five, though small ones can be far off."}, "notes": ["The gradients are for atoms at rest. Vzz is the tensor's principal value of largest size. A coupling is the size of eQVzz/h, for the isotope's tabulated quadrupole moment Q (Stone, IAEA, INDC(NDS)-0833, 2021). A site's number counts its element's sites in the structure's order.", "Our tests had no ²H, and no ¹⁴N in a molecule. Where water or a CH₃, NH₃ or NH₄ group turns, a measured coupling is an average, and can be far smaller.", "The remaining notes are on the crystal's structure and ground state.", "In a crystal of molecules, the gap in r²SCAN+rVV10 was typically 35 to 45% narrower than by G₀W₀ in our tests."], "caution": "Some of these results are doubtful; see the notes after them.", "structure": {"cell": {"a": 6.554, "b": 7.179, "c": 7.492, "alpha": 115.45, "beta": 97.68, "gamma": 110.8}, "sites": [["C", "2i", 0.0403, 0.4051, 0.168], ["C", "2i", 0.1113, 0.965, 0.2312], ["C", "2i", 0.1231, 0.1587, 0.8703], ["C", "2i", 0.2012, 0.7224, 0.9377], ["C", "2i", 0.2031, 0.3496, 0.0775], ["C", "2i", 0.2725, 0.9069, 0.1367], ["H", "2i", 0.1783, 0.1122, 0.3899], ["H", "2i", 0.2435, 0.1146, 0.797], ["H", "2i", 0.3188, 0.6717, 0.8638], ["H", "2i", 0.4561, 1.013, 0.2273], ["O", "2i", 0.1166, 0.7166, 0.5037], ["O", "2i", 0.4034, 0.649, 0.3863], ["N", "2i", 0.1616, 0.5926, 0.36], ["N", "2i", 0.4189, 0.4951, 0.2088]], "relaxed_in": "r²SCAN+rVV10", "starting_structure": "a measured one from the Crystallography Open Database"}, "values": {"sites": {"C1": {"Vzz_1e21_V_per_m2": -2.3, "asymmetry": 0.71}, "C2": {"Vzz_1e21_V_per_m2": 3.35, "asymmetry": 0.22}, "C3": {"Vzz_1e21_V_per_m2": 2.5, "asymmetry": 0.56}, "C4": {"Vzz_1e21_V_per_m2": 2.55, "asymmetry": 0.72}, "C5": {"Vzz_1e21_V_per_m2": -2.14, "asymmetry": 0.94}, "C6": {"Vzz_1e21_V_per_m2": 2.98, "asymmetry": 0.19}, "H1": {"Vzz_1e21_V_per_m2": 2.85, "asymmetry": 0.05, "isotope": "2H", "quadrupole_coupling_size_MHz": 0.197, "highest_NQR_line_MHz": 0.15}, "H2": {"Vzz_1e21_V_per_m2": 2.91, "asymmetry": 0.06, "isotope": "2H", "quadrupole_coupling_size_MHz": 0.201, "highest_NQR_line_MHz": 0.154}, "H3": {"Vzz_1e21_V_per_m2": 2.78, "asymmetry": 0.07, "isotope": "2H", "quadrupole_coupling_size_MHz": 0.192, "highest_NQR_line_MHz": 0.147}, "H4": {"Vzz_1e21_V_per_m2": 2.83, "asymmetry": 0.06, "isotope": "2H", "quadrupole_coupling_size_MHz": 0.196, "highest_NQR_line_MHz": 0.15}, "O1": {"Vzz_1e21_V_per_m2": 21.1, "asymmetry": 0.38, "isotope": "17O", "quadrupole_coupling_size_MHz": 13.1, "highest_NQR_line_MHz": 3.82}, "O2": {"Vzz_1e21_V_per_m2": 19.5, "asymmetry": 0.67, "isotope": "17O", "quadrupole_coupling_size_MHz": 12.1, "highest_NQR_line_MHz": 3.38}, "N1": {"Vzz_1e21_V_per_m2": 6.26, "asymmetry": 0.86, "Vzz_axis": "at 54° to its shortest bond (to O)", "isotope": "14N", "quadrupole_coupling_size_MHz": 3.09, "highest_NQR_line_MHz": 2.98}, "N2": {"Vzz_1e21_V_per_m2": 11.2, "asymmetry": 0.54, "Vzz_axis": "towards a neighbouring O", "isotope": "14N", "quadrupole_coupling_size_MHz": 5.56, "highest_NQR_line_MHz": 4.92}}}, "ground_state": {"method": "r²SCAN+rVV10", "program": "dft", "energy_above_hull_meV_per_atom": 565, "magnetic_order": "none"}, "notes_on_the_results": {"notes": ["By Löwdin's projections, N1's p orbital along the axis of Vzz holds 0.96 electrons, and the two across it 1.21 each on average; N2's p orbital along the axis of Vzz holds 0.85 electrons, and the two across it 1.38 each on average. These counts move charge from anions to cations, so they compare only between sites with like neighbours, and to about 0.03 electron. In our tests such counts followed large changes of a gradient, but not always those of about 10%.", "Where the asymmetry is near 1, Vzz's sign and axis say little.", "The remaining notes are on the crystal's structure and ground state.", "Another structure of this formula, a measured one (COD 2101803) in space group Fdd2, made of separate C₆H₄O₂N₂ molecules whose atoms are bonded differently, lies 161 meV per atom below the crystal."]}, "run_times": {"this_property": ["r²SCAN+rVV10 single point with electric field gradients (28 atoms, 150 k-points): 11 s on 16 vCPUs (AMD EPYC).", "r²SCAN+rVV10 single point (28 atoms, 150 k-points): 29 s on 16 vCPUs (Intel Xeon).", "Together these used 11 vCPU-minutes."]}}